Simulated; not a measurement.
{"series": "Core levels after adsorption of aromatic rings on bare CoSi₂(111), ending in a Si–Co–Si trilayer", "what_changes": "the ring", "about": "These values are gathered from the members' own records, and the series may have further members that aren't given here. A pair of members is compared in the methods that have both. The methods disagree on it if two put it in opposite orders, each by more than any stated margin, and it's otherwise too close to tell if one is within that margin. Signs are counted likewise. A percentage is null where the mean size is within the margin. Agreement between methods doesn't show that they're right.", "quantities": [{"quantity": "C 1s binding energy from the Fermi level, in eV", "methods_and_checks": ["Plane-wave PAW DFT in VASP 6.6.1, as the difference of total energies with and without a core hole, corrected on a surface for the hole's periodic images. Each functional takes the same structure, which r²SCAN+rVV10 in our DFT code relaxed, mostly from a learned potential's proposal. Each element's binding energies are tied to one measured line, so the functionals' agreement on their size shows little, and it's their changes between members that test them. The runs have a frozen core, and on our test molecules r²SCAN's 2p shifts of Al, Si, P and S were on average 6 to 7% larger than all-electron PySCF's, by up to 0.6 eV, and some metals' were off by as large a share or more. A small shift whose initial- and final-state parts nearly cancel can be off by a larger one. A member with unlike atoms of an element gives the sort that its note names. Unless the quantity names an element, that atom can be of another element from one member to the next, as the one that binds comes first. Outside metals each face has its own zero, its vacuum level, so a change of binding energy between faces includes that of their potentials, and spectra wouldn't show it as it stands. Members can differ in their site and coverage, and their own records have the known errors."], "members": [{"member": "C6H6", "note": "1s of C in C6H6, bonded to H and 2 C, and to Si and Co of the surface; its sort is unchecked against measurements", "r²SCAN": 284.82, "RPBE": 284.83, "PBEsol": 284.95}, {"member": "pyridine", "note": "1s of C in pyridine, bonded to H, N and C; its sort is unchecked against measurements", "r²SCAN": 285.18, "RPBE": 285.06, "PBEsol": 285.17}, {"member": "pyrrole", "note": "1s of C in pyrrole, bonded to H, N and C, and to Si of the surface; its sort is unchecked against measurements", "r²SCAN": 285.42, "RPBE": 285.39, "PBEsol": 285.48}, {"member": "thiophene", "note": "1s of C in thiophene, bonded to H, C and S, and to Si of the surface; its sort is unchecked against measurements", "r²SCAN": 284.5, "RPBE": 284.54, "PBEsol": 284.64}, {"member": "benzotriazole", "note": "1s of C in benzotriazole, bonded to N and 2 C; its sort is unchecked against measurements", "r²SCAN": 286.08, "RPBE": 285.98, "PBEsol": 286.12}], "agreement": {"margin": 0.1, "all methods": {"on_each_member's_sign": {"agree": 5, "disagree": 0}, "on_each_pair's_order": {"agree": 10, "disagree": 0}}, "RPBE against r²SCAN": {"on_each_member's_sign": {"agree": 5, "disagree": 0}, "on_each_pair's_order": {"agree": 10, "disagree": 0}, "mean_difference": -0.04, "mean_absolute_difference_as_percent_of_the_mean_size": 0.0, "mean_absolute_difference_in_changes_between_members_as_percent_of_their_mean_size": 11.4}, "PBEsol against r²SCAN": {"on_each_member's_sign": {"agree": 5, "disagree": 0}, "on_each_pair's_order": {"agree": 10, "disagree": 0}, "mean_difference": 0.072, "mean_absolute_difference_as_percent_of_the_mean_size": 0.0, "mean_absolute_difference_in_changes_between_members_as_percent_of_their_mean_size": 10.4}}}, {"quantity": "shift of the named atom's line from the free molecule's, in eV", "methods_and_checks": ["Plane-wave PAW DFT in VASP 6.6.1, as the difference of total energies with and without a core hole, corrected on a surface for the hole's periodic images. Each functional takes the same structure, which r²SCAN+rVV10 in our DFT code relaxed, mostly from a learned potential's proposal. Each element's binding energies are tied to one measured line, so the functionals' agreement on their size shows little, and it's their changes between members that test them. The runs have a frozen core, and on our test molecules r²SCAN's 2p shifts of Al, Si, P and S were on average 6 to 7% larger than all-electron PySCF's, by up to 0.6 eV, and some metals' were off by as large a share or more. A small shift whose initial- and final-state parts nearly cancel can be off by a larger one. A member with unlike atoms of an element gives the sort that its note names. Unless the quantity names an element, that atom can be of another element from one member to the next, as the one that binds comes first. Outside metals each face has its own zero, its vacuum level, so a change of binding energy between faces includes that of their potentials, and spectra wouldn't show it as it stands. Members can differ in their site and coverage, and their own records have the known errors."], "members": [{"member": "C6H6", "note": "1s of C in C6H6, bonded to H and 2 C, and to Si and Co of the surface; counted from free C6H6's C bonded to H and 2 C; its sort is unchecked against measurements", "r²SCAN": -0.21, "RPBE": -0.35, "PBEsol": -0.26}, {"member": "pyridine", "note": "1s of N in pyridine, bonded to 2 C, and to Si of the surface; counted from free pyridine's N bonded to 2 C; its sort is unchecked against measurements", "r²SCAN": 0.46, "RPBE": 0.21, "PBEsol": 0.3}, {"member": "pyrrole", "note": "1s of C in pyrrole, bonded to H, N and C, and to Si of the surface; counted from free pyrrole's C bonded to H, N and C; its sort is unchecked against measurements", "r²SCAN": -0.05, "RPBE": -0.22, "PBEsol": -0.16}, {"member": "thiophene", "note": "2p3/2 of S in thiophene, bonded to 2 C, and to Co of the surface; counted from free thiophene's S bonded to 2 C; its sort is unchecked against measurements", "r²SCAN": -1.1, "RPBE": -1.22, "PBEsol": -1.13}, {"member": "benzotriazole", "note": "1s of N in benzotriazole, bonded to 2 N, and to Co of the surface; counted from free benzotriazole's N bonded to 2 N; its sort is unchecked against measurements", "r²SCAN": -0.33, "RPBE": -0.45, "PBEsol": -0.31}], "agreement": {"margin": 0.1, "all methods": {"on_each_member's_sign": {"agree": 4, "disagree": 0, "too_close_to_tell": 1}, "on_each_pair's_order": {"agree": 8, "disagree": 0, "too_close_to_tell": 2}}, "RPBE against r²SCAN": {"on_each_member's_sign": {"agree": 4, "disagree": 0, "too_close_to_tell": 1}, "on_each_pair's_order": {"agree": 9, "disagree": 0, "too_close_to_tell": 1}, "mean_difference": -0.16, "mean_absolute_difference_as_percent_of_the_mean_size": 37.2, "mean_absolute_difference_in_changes_between_members_as_percent_of_their_mean_size": 9.1}, "PBEsol against r²SCAN": {"on_each_member's_sign": {"agree": 4, "disagree": 0, "too_close_to_tell": 1}, "on_each_pair's_order": {"agree": 8, "disagree": 0, "too_close_to_tell": 2}, "mean_difference": -0.066, "mean_absolute_difference_as_percent_of_the_mean_size": 17.2, "mean_absolute_difference_in_changes_between_members_as_percent_of_their_mean_size": 12.9}}}, {"quantity": "shift from the substrate's own line, of a surface atom that the species has changed, in eV", "methods_and_checks": ["Plane-wave PAW DFT in VASP 6.6.1, as the difference of total energies with and without a core hole, corrected on a surface for the hole's periodic images. Each functional takes the same structure, which r²SCAN+rVV10 in our DFT code relaxed, mostly from a learned potential's proposal. Each element's binding energies are tied to one measured line, so the functionals' agreement on their size shows little, and it's their changes between members that test them. The runs have a frozen core, and on our test molecules r²SCAN's 2p shifts of Al, Si, P and S were on average 6 to 7% larger than all-electron PySCF's, by up to 0.6 eV, and some metals' were off by as large a share or more. A small shift whose initial- and final-state parts nearly cancel can be off by a larger one. A member with unlike atoms of an element gives the sort that its note names. Unless the quantity names an element, that atom can be of another element from one member to the next, as the one that binds comes first. Outside metals each face has its own zero, its vacuum level, so a change of binding energy between faces includes that of their potentials, and spectra wouldn't show it as it stands. Members can differ in their site and coverage, and their own records have the known errors."], "members": [{"member": "C6H6", "note": "2p3/2 of surface Co bonded to 7 Si, and to 2 C of the species; its sort is unchecked against measurements", "r²SCAN": 0.12, "RPBE": 0.08, "PBEsol": 0.1}, {"member": "pyridine", "note": "2p3/2 of surface Si bonded to 3 Co and 3 Si, and to N of the species; its sort is unchecked against measurements", "r²SCAN": 0.11, "RPBE": 0.09, "PBEsol": 0.09}, {"member": "pyrrole", "note": "2p3/2 of surface Si bonded to 3 Co and 3 Si, and to C of the species; its sort is unchecked against measurements", "r²SCAN": -0.2, "RPBE": -0.2, "PBEsol": -0.17}, {"member": "thiophene", "note": "2p3/2 of surface Co bonded to 7 Si, and to S of the species; its sort is unchecked against measurements", "r²SCAN": -0.06, "RPBE": -0.06, "PBEsol": -0.05}, {"member": "benzotriazole", "note": "2p3/2 of surface Co bonded to 7 Si, and to N of the species; its sort is unchecked against measurements", "r²SCAN": 0.06, "RPBE": 0.05, "PBEsol": 0.07}], "agreement": {"margin": 0.1, "all methods": {"on_each_member's_sign": {"agree": 1, "disagree": 0, "too_close_to_tell": 4}, "on_each_pair's_order": {"agree": 7, "disagree": 0, "too_close_to_tell": 3}}, "RPBE against r²SCAN": {"on_each_member's_sign": {"agree": 1, "disagree": 0, "too_close_to_tell": 4}, "on_each_pair's_order": {"agree": 7, "disagree": 0, "too_close_to_tell": 3}, "mean_difference": -0.014, "mean_absolute_difference_as_percent_of_the_mean_size": 12.7, "mean_absolute_difference_in_changes_between_members_as_percent_of_their_mean_size": 12.3}, "PBEsol against r²SCAN": {"on_each_member's_sign": {"agree": 1, "disagree": 0, "too_close_to_tell": 4}, "on_each_pair's_order": {"agree": 7, "disagree": 0, "too_close_to_tell": 3}, "mean_difference": 0.002, "mean_absolute_difference_as_percent_of_the_mean_size": 16.4, "mean_absolute_difference_in_changes_between_members_as_percent_of_their_mean_size": 16.0}}}, {"quantity": "N 1s binding energy from the Fermi level, in eV", "methods_and_checks": ["Plane-wave PAW DFT in VASP 6.6.1, as the difference of total energies with and without a core hole, corrected on a surface for the hole's periodic images. Each functional takes the same structure, which r²SCAN+rVV10 in our DFT code relaxed, mostly from a learned potential's proposal. Each element's binding energies are tied to one measured line, so the functionals' agreement on their size shows little, and it's their changes between members that test them. The runs have a frozen core, and on our test molecules r²SCAN's 2p shifts of Al, Si, P and S were on average 6 to 7% larger than all-electron PySCF's, by up to 0.6 eV, and some metals' were off by as large a share or more. A small shift whose initial- and final-state parts nearly cancel can be off by a larger one. A member with unlike atoms of an element gives the sort that its note names. Unless the quantity names an element, that atom can be of another element from one member to the next, as the one that binds comes first. Outside metals each face has its own zero, its vacuum level, so a change of binding energy between faces includes that of their potentials, and spectra wouldn't show it as it stands. Members can differ in their site and coverage, and their own records have the known errors."], "members": [{"member": "pyridine", "note": "1s of N in pyridine, bonded to 2 C, and to Si of the surface; its sort is unchecked against measurements", "r²SCAN": 399.75, "RPBE": 399.64, "PBEsol": 399.78}, {"member": "pyrrole", "note": "1s of N in pyrrole, bonded to H and 2 C; its sort is unchecked against measurements", "r²SCAN": 399.89, "RPBE": 399.85, "PBEsol": 399.93}, {"member": "benzotriazole", "note": "1s of N in benzotriazole, bonded to 2 N, and to Co of the surface; its sort is unchecked against measurements", "r²SCAN": 400.53, "RPBE": 400.49, "PBEsol": 400.71}], "agreement": {"margin": 0.1, "all methods": {"on_each_member's_sign": {"agree": 3, "disagree": 0}, "on_each_pair's_order": {"agree": 3, "disagree": 0}}, "RPBE against r²SCAN": {"on_each_member's_sign": {"agree": 3, "disagree": 0}, "on_each_pair's_order": {"agree": 3, "disagree": 0}, "mean_difference": -0.0633, "mean_absolute_difference_as_percent_of_the_mean_size": 0.0, "mean_absolute_difference_in_changes_between_members_as_percent_of_their_mean_size": 9.0}, "PBEsol against r²SCAN": {"on_each_member's_sign": {"agree": 3, "disagree": 0}, "on_each_pair's_order": {"agree": 3, "disagree": 0}, "mean_difference": 0.0833, "mean_absolute_difference_as_percent_of_the_mean_size": 0.0, "mean_absolute_difference_in_changes_between_members_as_percent_of_their_mean_size": 19.2}}}]}